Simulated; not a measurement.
{"material": "amorphous Ge₃₁Sb₃₀Se₃₄S₅", "family": "selector and phase-change alloys", "design": {"base": "Se", "second": "Sb", "second_percent": 30, "third": "Ge", "third_percent": 31, "fourth": "S", "fourth_percent": 5}, "nominal_atomic_percent": {"Ge": 31.0, "S": 5.0, "Sb": 30.0, "Se": 34.0}, "method": "One cell of this glass, which learned potentials quenched from the melt and DFT then relaxed. One cell's values scatter about the glass's. The melts were cooled under a load, which was chosen to bring six trial glasses near their measured densities. So fast a quench leaves more disorder than a real glass has, and the composition may really crystallise or unmix. VASP then calculated the cells in r²SCAN+rVV10 at one k-point, without spin. A cell counts as relaxed if no force is over 0.15 eV/Å. A learned potential proposes how the ions follow a strain or a field, and directions in which it slides are pinned. That can leave one cell's modulus a fifth too high. The moduli are Voigt's averages, an upper bound. Neighbours are counted within 0.4 Å of the sum of their covalent radii but not across four-membered rings, and their means are over the atoms. The mean bond length averages each kind of bond's median. The formation energy is from the elements' crystals and molecules, whose runs had their own cutoff and k-meshes, with no correction. The electrons' responses are plain r²SCAN's. The spectrum is of independent electrons on a finer mesh, with the empty bands raised by HSE06's shift. Tauc's line is fitted where α is 100,000 to 400,000 per cm. The index is at 1550 nm, from that spectrum alone. The index leaves out the defects' absorption, below the Tauc gap or under 0.25 eV in r²SCAN. A nearly gapless cell's index can be a fifth from the others'.", "check_against_measurements": {"summary": "Against measurements on chalcogenide films and glasses, this method's mean error, and its root-mean-square error in a change, were: density 3% low and 4% (32 cases, and 1 with no value); Young's modulus 14% low and 20% (32 cases); index 7% high and 11% (18 cases); dielectric constant κ 4% high and 24% (8 cases, and 2 with no value); Tauc gap 22% low and 29% (27 cases). Over amorphous materials of all sorts, they were 1% high and 2% for 50 bond lengths, and 1% high and 13% for 53 coordination numbers. Between like materials the Tauc gap did no better than predicting no change. There were too few cases to judge dielectric constant κ. No formation energy or thermal conductivity was compared.", "properties": {"density": {"bar": "met", "least_change_taken_as_resolved": "10%"}, "Young's modulus": {"bar": "missed, with an error in a change of 20%, against a bar of 13% and 44% for predicting no change", "least_change_taken_as_resolved": "22%"}, "refractive index": {"bar": "missed, with an error in a change of 11%, against a bar of 3.5% and 22% for predicting no change", "least_change_taken_as_resolved": "13%"}, "mean bond length": {"bar": "missed, with an error in a change of 2.7% among films, against a bar of 2% and 22% for predicting no change", "least_change_taken_as_resolved": "4%"}, "mean coordination number": {"bar": "missed, with an error in a change of 13% (15% among films), against a bar of 10% and 69% for predicting no change", "least_change_taken_as_resolved": "17%"}}, "failed": {"Tauc gap, between like materials": "an error in a change of 29%, against a bar of 9% and 24% for predicting no change"}}, "atoms_in_the_cell": {"Ge": 31, "S": 5, "Sb": 30, "Se": 34}, "density_g_per_cm3": 5.194, "youngs_modulus_gpa": 31.628, "mean_coordination": 2.96, "mean_bond_length_angstrom": 2.59, "formation_energy_ev_per_atom": -0.06, "bulk_modulus_gpa": 22.38, "shear_modulus_gpa": 12.507, "failures": [], "structure_from_the_learned_potential": {"cubic_cell_side_angstrom": 14.074, "positions_angstrom": {"Ge": [[12.948, 2.495, 1.187], [3.88, 5.413, 8.851], [9.281, 1.801, 8.665], [0.233, 11.397, 8.376], [12.683, 7.564, 13.206], [13.063, 3.914, 7.875], [9.018, 13.475, 9.503], [6.62, 0.215, 9.688], [9.04, 12.483, 1.56], [8.119, 9.457, 8.268], [1.049, 5.129, 11.243], [12.321, 3.302, 3.498], [5.965, 7.138, 12.769], [7.777, 3.485, 11.452], [6.212, 6.358, 8.883], [5.316, 9.112, 11.315], [2.961, 13.335, 9.548], [5.317, 0.877, 11.743], [10.426, 4.235, 5.314], [6.867, 5.907, 5.071], [1.786, 4.056, 3.004], [8.287, 1.41, 13.959], [4.227, 5.435, 13.543], [5.475, 4.722, 1.638], [0.941, 8.145, 9.401], [7.499, 9.533, 4.257], [4.084, 2.906, 8.773], [12.882, 0.176, 7.802], [1.717, 2.545, 4.941], [2.284, 9.32, 4.631], [0.259, 9.3, 1.829]], "S": [[12.023, 5.4, 6.492], [8.213, 3.623, 13.753], [10.801, 6.669, 12.652], [0.553, 11.276, 0.721], [2.186, 11.136, 9.492]], "Sb": [[8.756, 9.908, 12.628], [9.963, 10.247, 10.036], [2.474, 7.815, 1.2], [6.447, 11.421, 11.935], [5.533, 8.911, 8.629], [6.655, 11.169, 2.123], [10.573, 11.944, 13.513], [8.164, 5.38, 7.289], [0.083, 13.322, 2.47], [9.741, 7.718, 7.125], [0.795, 11.17, 12.252], [4.516, 11.656, 14.058], [1.622, 2.497, 11.53], [3.558, 5.934, 3.451], [11.923, 1.904, 11.603], [8.884, 7.006, 1.548], [3.086, 9.488, 12.818], [3.569, 0.903, 5.966], [10.826, 13.637, 4.384], [1.451, 6.841, 5.469], [9.684, 0.137, 12.066], [7.827, 4.676, 2.893], [3.365, 12.695, 4.159], [4.434, 3.341, 11.542], [7.781, 6.192, 11.031], [1.665, 1.541, 8.742], [1.509, 2.785, 0.719], [8.706, 13.39, 6.311], [10.34, 7.373, 10.02], [5.792, 2.296, 4.632]], "Se": [[3.077, 6.409, 10.945], [8.908, 0.795, 2.11], [5.787, 8.046, 5.086], [4.719, 2.538, 2.294], [0.488, 6.04, 13.436], [13.08, 9.348, 11.616], [3.637, 9.671, 2.623], [5.911, 13.108, 3.69], [10.565, 11.447, 3.1], [2.207, 0.434, 1.575], [0.478, 12.855, 6.554], [10.213, 3.477, 10.242], [11.163, 12.478, 6.729], [10.465, 2.05, 6.598], [12.535, 0.193, 0.708], [12.97, 12.716, 9.83], [6.119, 0.439, 13.93], [4.822, 4.607, 5.593], [13.78, 5.228, 3.195], [2.832, 7.319, 7.63], [0.062, 10.129, 4.026], [12.214, 8.401, 1.297], [3.422, 10.893, 6.031], [7.582, 10.981, 6.321], [6.889, 2.296, 8.386], [1.329, 4.071, 6.767], [13.555, 9.278, 7.692], [6.549, 8.022, 0.882], [11.723, 3.571, 13.541], [3.312, 13.579, 11.952], [13.6, 5.965, 9.586], [13.666, 1.466, 4.548], [9.422, 8.153, 3.874], [5.08, 12.881, 8.497]]}}, "structure_relaxed_by_dft": {"cubic_cell_side_angstrom": 14.09, "positions_angstrom": {"Ge": [[12.924, 2.624, 1.04], [3.886, 5.492, 8.974], [9.348, 1.714, 8.628], [0.24, 11.417, 8.404], [12.85, 7.922, 13.056], [12.217, 3.832, 7.646], [9.015, 13.422, 9.59], [6.632, 0.207, 9.708], [8.924, 12.4, 1.576], [8.015, 9.606, 8.319], [1.051, 5.37, 11.304], [12.215, 3.526, 3.274], [6.122, 7.129, 12.971], [7.726, 3.412, 11.408], [6.218, 6.46, 8.928], [5.458, 9.17, 11.542], [2.903, 13.427, 9.369], [5.291, 0.912, 11.711], [10.334, 4.862, 4.81], [6.849, 5.56, 5.181], [1.745, 4.003, 3.098], [8.251, 1.37, 14.014], [4.277, 5.49, 13.714], [5.435, 4.587, 1.797], [0.899, 8.24, 9.449], [8.426, 8.873, 4.587], [4.038, 2.999, 8.766], [12.884, 0.23, 7.884], [1.471, 2.465, 5.007], [2.257, 9.287, 4.693], [0.372, 9.38, 1.759]], "S": [[11.931, 5.638, 6.261], [8.214, 3.579, 13.688], [10.879, 7.087, 12.53], [0.821, 11.366, 0.705], [2.188, 11.078, 9.55]], "Sb": [[8.821, 9.962, 12.662], [9.951, 10.227, 10.021], [2.538, 7.698, 1.259], [6.538, 11.549, 12.032], [5.494, 9.025, 8.864], [6.681, 10.957, 2.292], [10.628, 11.951, 13.614], [8.239, 5.454, 7.434], [0.048, 13.309, 2.227], [9.564, 7.924, 6.96], [1.185, 11.4, 12.077], [4.767, 11.697, 0.196], [1.581, 2.74, 11.544], [3.487, 5.926, 3.503], [11.94, 1.891, 11.554], [9.046, 6.188, 1.404], [3.235, 9.567, 12.97], [3.338, 0.754, 6.05], [10.71, 13.723, 4.461], [1.538, 6.81, 5.53], [9.693, 0.128, 12.149], [7.765, 4.183, 3.032], [3.265, 12.639, 4.129], [4.499, 3.439, 11.576], [7.782, 6.153, 11.094], [1.459, 1.967, 8.681], [1.507, 2.857, 0.717], [8.683, 13.25, 6.581], [10.385, 7.253, 10.039], [5.62, 2.075, 4.77]], "Se": [[3.132, 6.581, 11.068], [8.76, 0.692, 2.173], [6.17, 7.78, 4.811], [4.53, 2.455, 2.439], [0.396, 6.21, 13.494], [13.294, 9.667, 11.499], [3.715, 9.499, 2.789], [5.796, 13.03, 3.722], [10.44, 11.476, 3.24], [2.134, 0.411, 1.233], [0.5, 12.959, 6.639], [10.186, 3.424, 10.227], [11.201, 12.458, 6.697], [10.37, 2.281, 6.526], [12.446, 0.316, 0.569], [13.04, 12.79, 9.875], [6.039, 0.518, 13.956], [4.75, 4.364, 5.784], [13.811, 5.339, 3.083], [2.848, 7.359, 7.698], [0.047, 10.054, 3.997], [12.271, 8.737, 1.102], [3.357, 10.882, 6.076], [7.437, 11.026, 6.383], [6.98, 2.208, 8.306], [0.799, 3.882, 6.896], [13.534, 9.319, 7.706], [7.03, 7.892, 1.007], [11.843, 3.749, 13.302], [3.256, 13.724, 11.823], [13.62, 6.103, 9.645], [13.402, 1.555, 4.353], [10.249, 7.124, 3.526], [5.156, 12.864, 8.507]]}}, "run_times": ["melt and quench on a learned NEP in LAMMPS, and an anneal on PET-MAD-S 1.6, 6 runs (100 atoms): 1,200 to 2,021 s each on 4 vCPUs (AMD EPYC).", "r²SCAN+rVV10 relaxation in VASP, 6 runs (100 atoms): 508 to 1,771 s each on 16 vCPUs (AMD EPYC, Intel Xeon).", "r²SCAN response to a field in VASP, 3 runs (100 atoms): 4,753 to 6,107 s each on 16 vCPUs (AMD EPYC).", "r²SCAN+rVV10 force constants in VASP, 3 runs (100 atoms): 435 to 838 s each on 16 vCPUs (AMD EPYC, Intel Xeon).", "r²SCAN+rVV10 elastic constants in VASP, 6 runs (100 atoms): 667 to 1,996 s each on 16 vCPUs (AMD EPYC, Intel Xeon).", "HSE06 levels in VASP, 4 runs (100 atoms): 141 to 198 s each on 16 vCPUs (AMD EPYC, Intel Xeon).", "r²SCAN optical spectrum in VASP, 4 runs (100 atoms): 393 to 597 s each on 16 vCPUs (AMD EPYC).", "r²SCAN response to a field in VASP, with no result: 115 s on 16 vCPUs (AMD EPYC)."]}